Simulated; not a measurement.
{"formula": "Cs3Ag2NpBr9", "space_group": "P-3m1", "property": "relaxed structure and formation energy", "method": {"name": "r²SCAN+U (U = 1 eV on Np)", "program": "dft", "known_error": "On 18 oxides and halides of Np and Pu in our tests, each left out of the fit of its elements' energies, it missed measured formation enthalpies by 0.04 eV per atom on average, but, partly against estimated enthalpies, it put some halides 0.05 to 0.27 too low."}, "notes": ["A learned potential took the relaxation's first steps, and DFT finished it. No distortion of lower symmetry was looked for, except any that an order of spins or orbitals brings, so the crystal may be unstable against one.", "The values with spin–orbit coupling rest on a further run, with no atom moved and the spins started along c. All the others leave it out.", "The hull is built from a list of measured and predicted phases of these elements, in the same method. Most of those were relaxed by a learned potential and then loosely by DFT, which in a few left the potential's cell as it was.", "The energies of the metals with a U, and of O₂, F₂ and Cl₂, each have a shift that is fitted to measured formation enthalpies.", "In our tests on halides, partly against estimated enthalpies, the method favoured trivalent Np too much, by up to 0.25 eV per atom, which bears on the energy above the hull.", "A label such as Cs1 counts that element's sites, in the structure's order.", "The formation energy is relative to bcc Cs, fcc Ag, Np's fitted energy and solid Br₂.", "Our list of phases has no other structure of this formula, so none was compared.", "The moments on neptunium are the spins alone, without the orbital moment, which opposes the spin and is usually as large or larger. The real moments on neptunium, and their order, may be quite different, or they may vanish.", "Neptunium has no stable isotope, so this crystal is radioactive.", "Its gap is called direct or indirect in the zone of the magnetic cell, which is twice as large as the crystal's primitive cell and folds its bands.", "The formation energy isn't corrected for spin–orbit coupling.", "In our tests on NpO₂ and PuO₂, the gap in r²SCAN+U was 0.9 to 1.4 eV too narrow (against the measured gaps in McCleskey et al., J. Appl. Phys. 113, 013515, 2013).", "With spin–orbit coupling a gap in r²SCAN+U is usually too narrow, so it needn't be nearer the real one than the gap without.", "r²SCAN+U can choose the wrong magnetic order, or give one to a crystal that really has none."], "caution": "Some of these results are doubtful; see the notes after them.", "values": {"formation_energy_eV_per_atom": -1.527, "energy_above_hull_meV_per_atom": 25, "band_gap_eV": 0.57, "gap_is_direct": false, "least_direct_gap_eV": 0.61, "density_g_per_cm3": 4.81, "volume_Å3_per_atom": 36.17, "magnetic_order": "antiferromagnetic", "kind_of_order_is_decided_in_this_method": true, "net_moment_μB_per_formula_unit": 0.0, "band_gap_with_spin_orbit_eV": 0.47, "dimensions_of_bonding": 3, "is_polar": false, "nearest_neighbours_Å": {"Ag–Br": 2.72, "Np–Br": 2.78, "Cs–Br": 3.69}, "neighbours": {"Cs1": "12 Br (6 at 3.99 and 6 at 4.03 Å) [CsBr₁₂ cuboctahedron]", "Cs2": "12 Br (3 at 3.69, 6 at 4.02 and 3 at 4.31 Å) and 1 Ag at 4.32 Å [CsBr₁₂ cuboctahedron]", "Ag": "6 Br (3 at 2.72 and 3 at 3.00 Å) [AgBr₆ octahedron, uneven bonds, angles 84 to 95°]", "Np": "6 Br at 2.78 Å [NpBr₆ octahedron]", "Br1": "2 Ag at 2.72 Å (180° apart) and 4 Cs (2 at 3.69 and 2 at 3.99 Å)", "Br2": "1 Np at 2.78 Å, 1 Ag at 3.00 Å and 4 Cs (2 at 4.02, 1 at 4.03 and 1 at 4.31 Å)"}, "lowest_mixture_of_other_formulas": [{"formula": "Cs2NpBr6", "space_group": "I4/mmm", "share_of_atoms": 0.6, "formation_energy_eV_per_atom": -1.923, "structure_is_from": "the Materials Project"}, {"formula": "CsAgBr2", "space_group": "P4/nmm", "share_of_atoms": 0.267, "formation_energy_eV_per_atom": -1.266, "structure_is_from": "the Materials Project"}, {"formula": "AgBr", "space_group": "Fm-3m", "share_of_atoms": 0.133, "formation_energy_eV_per_atom": -0.456, "structure_is_from": "the Materials Project"}], "energy_above_that_mixture_meV_per_atom": 25}, "structure": {"cell": {"a": 7.98, "c": 9.837}, "sites": [["Cs", "1a", 0, 0, 0], ["Cs", "2d", "1/3", "2/3", 0.2929], ["Ag", "2d", "1/3", "2/3", 0.8539], ["Np", "1b", 0, 0, 0.5], ["Br", "3e", 0.5, 0, 0], ["Br", "6i", 0.1649, 0.8351, 0.6617]], "relaxed_in": "r²SCAN+U (U = 1 eV on Np)", "before_relaxation": {"source": "a calculated one from the Alexandria database", "space_group": "P-3m1", "cell": {"a": 8.075, "c": 9.957}, "sites": [["Cs", "1a", 0, 0, 0], ["Cs", "2d", "1/3", "2/3", 0.2919], ["Ag", "2d", "1/3", "2/3", 0.856], ["Np", "1b", 0, 0, 0.5], ["Br", "3e", 0.5, 0, 0], ["Br", "6i", 0.1635, 0.8365, 0.6606]]}}, "notes_on_the_results": {"notes": ["Through its 6 Br, Ag shares corners with 3 Ag (Ag–Br–Ag 180°) and 3 Np. Through its 6 Br, Np shares corners with 6 Ag. That count leaves out Cs.", "Occupations of the f shells' natural orbitals, out of 1 for each spin, with U = 1 eV on Np: Np, majority 1.00 × 3, 0.20, 0.19, 0.18, 0.00 and minority 0.09 × 3, 0.02 × 3, 0.00. These 5f orbitals are found without spin–orbit coupling, which would mix them, so the real states are combinations of them.", "The electrons with a U may settle in several states, and this is the lowest that a search found in this cell.", "Spin–orbit coupling changes the gap by at most a third, and on average narrows the direct gaps by under a third of the least one, so the bands are taken not to be inverted by it. Its band edges weren't searched for again with spin–orbit coupling, so its gap with that may be too wide."]}, "run_times": {"relaxation_and_ground_state": ["The learned potential PET-OMat, first guess at the structure, which DFT may not use (15 atoms): 10 s on 4 vCPUs (AMD EPYC).", "r²SCAN+U single point, 4 runs (15 atoms, spin-polarised): from 31 s (36 k-points, light settings) to 71 s (18 k-points) on 4 vCPUs, summing to 3.0 min.", "r²SCAN+U single point, 6 runs (spin-polarised): from 29 s (30 atoms, 9 k-points, light settings) to 95 s (30 atoms, 24 k-points, light settings) on 16 vCPUs (Intel Xeon), summing to 5.9 min.", "r²SCAN+U search for the lowest filling of the orbitals, 2 runs (spin-polarised, light settings): 27 s (30 atoms, 4 k-points) and 13 min (15 atoms, 9 k-points) on 4 vCPUs.", "r²SCAN+U relaxation, 4 runs (spin-polarised): from 59 s (15 atoms, 100 k-points, 2 steps) to 2.1 min (30 atoms, 72 k-points, 2 steps) on 16 vCPUs, summing to 6.8 min.", "r²SCAN+U single point with band energies, 3 runs (30 atoms, spin-polarised): from 1.8 min (16 k-points, bands at 8 k-points) to 9.0 min (72 k-points, bands at 65 k-points) on 16 vCPUs (Intel Xeon), summing to 15 min.", "r²SCAN+U+SOC single point with band energies (30 atoms, 16 k-points, bands at 8 k-points): 8.9 min on 16 vCPUs (AMD EPYC).", "Together these used 11 vCPU-hours."]}}